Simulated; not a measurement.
{"formula": "La6S5", "space_group": "C2/m", "property": "optical response and colour of a metal", "method": {"name": "r²SCAN+rVV10", "program": "dft", "known_error": "In our tests on 21 metals, its reflectance near 633 nm missed the measured one by 4 percentage points in the median, but by 19 to 28 in copper, TiN and AuAl₂, and in an earlier test by 38 in VN."}, "notes": ["The spectrum is that of independent particles, without local fields or spin–orbit coupling. The free electrons' damping isn't calculated, but taken as 0.1 eV. The transitions between bands are smeared by 0.1 eV, and their lifetimes, which would smooth peaks and dips, are left out.", "A reflectance is a flat surface's at normal incidence, and the colour is that of its mirror reflection in daylight. They and ε are means over polarisations. The film is free-standing and has that mean ε, and the sunlight is AM1.5G. The sphere is far smaller than the wavelength, and a value for a range is a mean over photon energy.", "r²SCAN+rVV10 misplaces the f levels of La, so the transitions from or to them are unreliable.", "The lowest plasmon is taken as the first energy at which ε₁ rises through zero with an ε₂ under 2, or under 5 if that zero is sharp. The strongest peak of energy loss can lie far higher. Over 8 eV ε₁ often grazes zero, so the plasmon can be many eV wide, and another zero could have counted. Its energy hasn't been tested against measurement."], "structure": {"cell": {"a": 7.189, "b": 12.401, "c": 7.156, "beta": 109.48}, "sites": [["La", "4i", 0.2483, 0, 0.7561], ["La", "8j", 0.2473, 0.1691, 0.2466], ["S", "2a", 0, 0, 0], ["S", "4g", 0, 0.3329, 0], ["S", "4h", 0, 0.1659, 0.5]], "relaxed_in": "r²SCAN+rVV10", "starting_structure": "a calculated one from the Alexandria database"}, "values": {"unscreened_plasma_energy_of_free_electrons_eV": 2.91, "least_unscreened_plasma_energy_over_polarisations_eV": 2.35, "polarisation_of_plasmon_and_onset": "in the direction in which the crystal conducts best", "lowest_plasmon_eV": 12.0, "interband_onset_eV": null, "reflectance_percent": {"450 nm": 22, "550 nm": 41, "633 nm": 55, "650 nm": 57}, "permittivity_at_633_nm": {"ε1": -4.2, "ε2": 5.2}, "interband_ε2": {"0.5 eV": 80, "0.75 eV": 48, "1 eV": 22, "1.25 eV": 12, "1.5 eV": 7.3, "2 eV": 4.8, "3 eV": 3.8, "5 eV": 2.9}, "plasmonic_quality_−ε1/ε2_at_633_nm": 0.81, "colour_CIELAB": {"L*": 71, "a*": 3, "b*": 26, "C*": 26}, "sunlight_absorbed_by_an_opaque_piece_percent": 43, "daylight_through_a_10_nm_film_percent": 63, "width_of_hyperbolic_range_eV": 0.0, "absorption_of_a_small_sphere_in_water_um2_per_um3": {"400 to 700 nm": 40, "700 to 1350 nm": 10}, "mean_interband_ε2_from_800_to_2500_nm": 30}, "ground_state": {"method": "r²SCAN+rVV10", "program": "dft", "energy_above_hull_meV_per_atom": 40, "magnetic_order": "none"}, "notes_on_the_results": {"notes": ["The free electrons' plasma energy is 2.91 eV (3.3 at 9° from a, 3.0 along b and 2.4 nearly perpendicular to the ab plane). The plasmon is given for light polarised in the direction in which the crystal conducts best. That polarisation's ε₁ first rises through zero at 2.52 eV, but with an ε₂ of 3.3 that is too damped to count as a plasmon. With such a loss a zero counts only if its width is under a fifth of its energy, and this one's width is 0.78 eV. The lowest zero that is sharp, or has little loss, is the plasmon at 12.00 eV.", "Up to 8 eV, the mean ε₂ of the transitions between bands has a local peak of 8.5 at 5.8 eV. For light polarised in the direction in which the crystal conducts best, the ε₂ of the transitions between bands is already over 1 at 0.3 eV, the lowest energy that is looked at, so no onset is given. A clear window, in which it stays under 1 just above the plasmon, is looked for only where the plasmon lies under 5 eV.", "At 633 nm, depending on the polarisation, the reflectance runs from 53 to 58%, a contrast of 5 points.", "Between 0.5 and 5 eV, a small sphere of it in water absorbs with its most prominent peak at 2.42 eV, where its cross-section for each volume is 51 μm² per μm³ and ε is −1.8 + 4.0i for the polarisation that absorbs most. The sphere's plasmon needs ε₁ near −3.5 and a small ε₂.", "From 0.3 eV, the lowest energy that is looked at, to 0.53 eV, ε₁ is negative for one polarisation and positive for another, and that is the widest of several such stretches. But to count as hyperbolic it has to be larger in size than ε₂ in both, and no such range is 0.05 eV wide. Within that stretch it comes nearest at 0.42 eV, where ε is −65 + 104i at 12° from a and 8.0 + 95i at 31° from c."]}, "run_times": {"this_property": ["r²SCAN+rVV10 single point with independent-particle optics (11 atoms, 6×6×6 k-mesh, 205 bands, k·p interpolation between the k-points): 93 s on 16 vCPUs (AMD EPYC)."]}}